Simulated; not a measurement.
{"formula": "SiS2", "space_group": "I-42d", "property": "dielectric response", "method": {"name": "r²SCAN perturbation theory, at 0 K", "program": "dft", "known_error": "In our tests against measurements, in r²SCAN, electronic permittivities of main-group and closed-shell compounds were typically 4% too high (65 crystals), and static ones under 20 were 4% off (85, mostly measured at room temperature)."}, "notes": ["The indices and the reflectance, at normal incidence, hold well below the gap and above the vibrations, and the polarisability is by Clausius and Mossotti's relation. A single permittivity is a mean over directions, and the single index and the reflectance follow from the mean electronic permittivity. The principal indices are listed lowest first, and the birefringence is their spread.", "Tensors have x along a and y in the plane of a and b, and a Born tensor is that of the atom at its site's listed position, with a row for each direction of the field.", "The listed frequencies are harmonic, at Γ and transverse, with each degenerate set given once. Stability away from Γ wasn't calculated.", "The static permittivity is for a cell that keeps its shape, so it leaves out any part from a piezoelectric strain.", "The remaining notes are on the crystal's structure and ground state.", "The measured crystal that matches it was made under high pressure, and may be only metastable at normal pressure.", "A real form can lie above another if it is made at high pressure or temperature. DFT can also misrank two forms, as r²SCAN puts rutile above anatase, and hcp Co above bcc.", "The gap in r²SCAN is typically 20 to 30% too narrow, by our tests."], "caution": "The crystal's structure or ground state is in some doubt; see the notes after the results.", "structure": {"cell": {"a": 5.553, "c": 8.698}, "sites": [["Si", "4a", 0, 0, 0], ["S", "8d", 0.2177, 0.25, 0.125]], "relaxed_in": "r²SCAN", "starting_structure": "a measured one from the Crystallography Open Database"}, "values": {"static_permittivity": 7.07, "electronic_permittivity": 4.85, "ionic_permittivity": 2.22, "refractive_index": 2.2, "principal_refractive_indices": [2.194, 2.194, 2.218], "birefringence": 0.025, "reflectance_below_the_gap": 0.141, "electronic_polarisability_Å3_per_formula_unit": 8.99, "static_permittivity_tensor": [[6.74, 0, 0], [0, 6.74, 0], [0, 0, 7.73]], "electronic_permittivity_tensor": [[4.81, 0, 0], [0, 4.81, 0], [0, 0, 4.92]], "born_charges_e": [{"site": "Si", "mean": 3.02, "tensor": [[3.0, -1.03, 0], [1.03, 3.0, 0], [0, 0, 3.05]]}, {"site": "S", "mean": -1.51, "tensor": [[-1.04, 0, 0], [0, -1.96, -0.84], [0, -0.8, -1.52]]}], "infrared_active_frequencies_cm-1": [124, 210, 245, 461, 496, 546], "permittivity_that_each_adds": [0.19, 0.44, 0.1, 0.5, 0.88, 0.12], "other_optical_frequencies_cm-1": [177, 286, 315, 416, 486], "highest_polar_longitudinal_frequency_cm-1": 583}, "measured": ["Measured on SiS2 (bulk chain structure of edge-sharing tetrahedra, Ibam): highest zone-centre phonon 630 cm⁻¹ (Raman)."], "ground_state": {"method": "r²SCAN", "program": "dft", "energy_above_hull_meV_per_atom": 22, "magnetic_order": "none"}, "notes_on_the_results": {"notes": ["Of the 2.22 that the ions add to the mean permittivity, 0.88 comes from the vibration at 496 cm⁻¹ (kinetic energy 54% Si and 46% S), 0.50 from that at 461 cm⁻¹ (58% S and 42% Si) and 0.44 from that at 210 cm⁻¹ (72% S and 28% Si). The lowest vibration that adds 0.1 or more is at 124 cm⁻¹ (96% S), and adds 0.19. The polar vibrations' mean frequency, weighted by what each adds and taken over inverse squares, is 273 cm⁻¹.", "The lowest optical vibration's kinetic energy is 96% S, and the highest one's 68% Si and 32% S.", "The remaining notes are on the crystal's structure and ground state.", "The crystal lies 22 meV per atom above another structure of this formula, one built by analogy with a form of GeS₂, in space group P2_1/c, whose strongest bonds, judged by their lengths, form layers."]}, "run_times": {"this_property": ["r²SCAN DFPT Γ-point phonons, permittivity and Born charges with their ground state (6 atoms, 75 k-points, 144-point k-mesh for the field's response in a reduced basis): 2.2 min on 4 vCPUs (AMD EPYC)."]}}